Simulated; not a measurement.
{"formula": "CrMn2Ru5", "space_group": "Cm", "property": "electric field gradients and quadrupole couplings", "method": {"name": "r²SCAN", "program": "dft", "known_error": "In our tests on 74 crystals, none a known magnet or with a U, 83 quadrupole couplings lay typically 10% from the measured ones, but small ones can be far off, and in four salts with nearly degenerate d orbitals Fe's Mössbauer splittings were mostly 1.6 to 3 times too large."}, "notes": ["The gradients are for atoms at rest. Vzz is the tensor's principal value of largest size. A coupling is the size of eQVzz/h, for the isotope's tabulated quadrupole moment Q (Stone, IAEA, INDC(NDS)-0833, 2021). A site's number counts its element's sites in the structure's order.", "The gradients are those of the magnetic state, whose order, uneven filling of the orbitals or slight distortion can give a site a gradient or an asymmetry that the structure's symmetry forbids. Where it makes a site's atoms differ, the largest is given. An NQR line leaves out the hyperfine field of that order, which would split it.", "The remaining notes are on the crystal's structure and ground state.", "r²SCAN puts the magnetic metals Cr, Fe and Co too low in energy beside many of their compounds, so one that has been made can seem unstable, most of all where that element is among its competing phases.", "r²SCAN can give a metal moments that are too large, or that the real one lacks, and can choose the wrong order."], "caution": "Some of these results are doubtful; see the notes after them.", "values": {"sites": {"Cr": {"Vzz_1e21_V_per_m2": 0.62, "asymmetry": 0.57, "isotope": "53Cr", "quadrupole_coupling_size_MHz": 2.24, "highest_NQR_line_MHz": 1.18}, "Mn1": {"Vzz_1e21_V_per_m2": 0.42, "asymmetry": 0.07, "Vzz_axis": "at 31° to its shortest bond (to Ru)", "isotope": "55Mn", "quadrupole_coupling_size_MHz": 3.39, "highest_NQR_line_MHz": 1.02}, "Mn2": {"Vzz_1e21_V_per_m2": -0.95, "asymmetry": 0.26, "Vzz_axis": "towards a neighbouring Ru", "isotope": "55Mn", "quadrupole_coupling_size_MHz": 7.56, "highest_NQR_line_MHz": 2.24}, "Ru1": {"Vzz_1e21_V_per_m2": -1.62, "asymmetry": 0.49, "isotope": "101Ru", "quadrupole_coupling_size_MHz": 18.0, "highest_NQR_line_MHz": 5.18}, "Ru2": {"Vzz_1e21_V_per_m2": -1.37, "asymmetry": 0.74, "isotope": "101Ru", "quadrupole_coupling_size_MHz": 15.2, "highest_NQR_line_MHz": 4.2}, "Ru3": {"Vzz_1e21_V_per_m2": -1.52, "asymmetry": 0.32, "isotope": "101Ru", "quadrupole_coupling_size_MHz": 16.9, "highest_NQR_line_MHz": 4.98}}}, "structure": {"cell": {"a": 8.575, "b": 5.413, "c": 6.311, "beta": 132.83}, "sites": [["Cr", "2a", 0, 0, 0], ["Mn", "2a", 0.0832, 0, 0.6657], ["Mn", "2a", 0.5043, 0, 0.0017], ["Ru", "2a", 0.5907, 0, 0.6686], ["Ru", "4b", 0.2502, 0.249, 0.4958], ["Ru", "4b", 0.3365, 0.25, 0.1674]], "relaxed_in": "r²SCAN", "starting_structure": "a calculated one from the Alexandria database"}, "ground_state": {"method": "r²SCAN", "program": "dft", "energy_above_hull_meV_per_atom": 77, "magnetic_order": "antiferromagnetic"}, "notes_on_the_results": {"notes": ["By Löwdin's projections, Mn1's d orbitals hold 5.58 electrons, and dxy + dx²−y² − (dxz + dyz)/2 − dz² is 0.00, with z along the axis of Vzz; Mn2's d orbitals hold 5.59 electrons, and dxy + dx²−y² − (dxz + dyz)/2 − dz² is 0.00, with z along the axis of Vzz. These counts move charge from anions to cations, so they compare only between sites with like neighbours, and to about 0.03 electron. A positive imbalance makes Vzz more positive, but uneven p orbitals, which aren't counted, often outweigh it.", "At Cr, Ru1, Ru2 and Ru3, a coarser mesh of k-points may change the gradient by up to a quarter, or by 0.04 × 10²¹ V/m² where it is small.", "The remaining notes are on the crystal's structure and ground state.", "The ground state leaves out spin–orbit coupling, which is strong on Ru, and can change or remove the moments, and with them the order and any gap."]}, "run_times": {"this_property": ["r²SCAN single point with electric field gradients, 2 runs (16 atoms, spin-polarised): 91 s (405 k-points) and 2.9 min (1,000 k-points) on 16 vCPUs (AMD EPYC).", "r²SCAN single point (16 atoms, 405 k-points, spin-polarised): 98 s on 16 vCPUs (AMD EPYC).", "Together these used 97 vCPU-minutes."]}}